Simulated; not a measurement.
{"formula": "Sr2Ca3Mg", "space_group": "Cmmm", "property": "electric field gradients and quadrupole couplings", "method": {"name": "r²SCAN", "program": "dft", "known_error": "In our tests on 74 crystals, 83 quadrupole couplings of various elements lay typically 10% from the measured ones, and within 25% four times in five, though small ones can be far off."}, "notes": ["The gradients are for atoms at rest. Vzz is the tensor's principal value of largest size. A coupling is the size of eQVzz/h, for the isotope's tabulated quadrupole moment Q (Stone, IAEA, INDC(NDS)-0833, 2021). A site's number counts its element's sites in the structure's order."], "caution": "Some of these results are doubtful; see the notes after them.", "values": {"sites": {"Sr1": {"Vzz_1e21_V_per_m2": -3.24, "asymmetry": 0.54, "isotope": "87Sr", "quadrupole_coupling_size_MHz": 23.9, "highest_NQR_line_MHz": 3.89}, "Sr2": {"Vzz_1e21_V_per_m2": 0.97, "asymmetry": 0.53, "isotope": "87Sr", "quadrupole_coupling_size_MHz": 7.12, "highest_NQR_line_MHz": 1.16}, "Sr3": {"Vzz_1e21_V_per_m2": 0.68, "asymmetry": 0.84, "isotope": "87Sr", "quadrupole_coupling_size_MHz": 5.01, "highest_NQR_line_MHz": 0.785}, "Ca1": {"Vzz_1e21_V_per_m2": 0.93, "asymmetry": 0.15, "isotope": "43Ca", "quadrupole_coupling_size_MHz": 0.922, "highest_NQR_line_MHz": 0.197}, "Ca2": {"Vzz_1e21_V_per_m2": 0.89, "asymmetry": 0.13, "isotope": "43Ca", "quadrupole_coupling_size_MHz": 0.875, "highest_NQR_line_MHz": 0.187}, "Mg": {"Vzz_1e21_V_per_m2": -0.48, "asymmetry": 0.07, "Vzz_axis": "along a", "isotope": "25Mg", "quadrupole_coupling_size_MHz": 2.3, "highest_NQR_line_MHz": 0.69}}}, "structure": {"cell": {"a": 5.861, "b": 17.613, "c": 10.072}, "sites": [["Sr", "2a", 0, 0, 0], ["Sr", "2d", 0, 0, 0.5], ["Sr", "4i", 0, 0.334, 0], ["Ca", "4l", 0, 0.5, 0.2729], ["Ca", "8n", 0, 0.1779, 0.2982], ["Mg", "4j", 0, 0.347, 0.5]], "relaxed_in": "r²SCAN", "starting_structure": "a calculated one from the Alexandria database"}, "ground_state": {"method": "r²SCAN", "program": "dft", "energy_above_hull_meV_per_atom": 59, "magnetic_order": "none"}, "notes_on_the_results": {"notes": ["At Sr1, Sr2, Sr3, Ca1 and Ca2, a coarser mesh of k-points may change the gradient by up to a quarter, or by 0.04 × 10²¹ V/m² where it is small.", "Where the asymmetry is near 1, Vzz's sign and axis say little."]}, "run_times": {"this_property": ["r²SCAN single point with electric field gradients, 2 runs (12 atoms): 11 s (162 k-points) and 19 s (384 k-points) on 16 vCPUs (AMD EPYC)."]}}